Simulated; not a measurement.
{"formula": "NiSbTe", "space_group": "Pmn2_1", "property": "Mössbauer parameters", "of": {"nucleus": "121Sb"}, "method": {"name": "r²SCAN", "program": "dft", "known_error": "In our tests its isomer shifts missed 16 measured ones by 0.5 mm/s on average, and its quadrupole couplings missed 83 measured ones of various elements, three of them Sb's, by 10% in the median."}, "notes": ["The parameters are for atoms at rest. Velocities are for the γ ray of 37.13 keV. The coupling is eQVzz, for the ground level's tabulated quadrupole moment Q of −543 mb (Stone, IAEA, INDC(NDS)-0833, 2021).", "The isomer shift is against InSb, from the density at the nucleus by a straight line that is fitted to the measured shifts of 16 sites. In our tests that line put InSb itself at +0.47 mm/s, and not at zero. How well it ranks similar crystals hasn't been tested.", "Spin–orbit coupling is left out, which can move the gradients at and beside Sb and Te. In our tests it moved some heavy elements' by next to nothing, and Bi's in Bi₂Se₃ by over half."], "values": {"sites": {"Sb": {"isomer_shift_mm_per_s": -2.02, "quadrupole_coupling_mm_per_s": -10.78, "Vzz_1e21_V_per_m2": 24.6, "asymmetry": 0.03, "Vzz_axis": "at 81° to its shortest bond (to Ni)"}}}, "structure": {"cell": {"a": 3.943, "b": 5.297, "c": 6.327}, "sites": [["Ni", "2a", 0, 0.2482, 0], ["Sb", "2a", 0, 0.0239, 0.3614], ["Te", "2a", 0, 0.4684, 0.6355]], "relaxed_in": "r²SCAN", "starting_structure": "a calculated one from the Alexandria database"}, "ground_state": {"method": "r²SCAN", "program": "dft", "energy_above_hull_meV_per_atom": 23, "magnetic_order": "none"}, "notes_on_the_results": {"notes": ["By Löwdin's projections, Sb's valence shell holds 1.82 s and 3.26 p electrons, of which the p orbital along the axis of Vzz holds 0.92 electrons, and the two across it 1.17 each on average. These counts move charge from anions to cations, so they compare only between sites with like neighbours, and to about 0.03 electron. In our tests such counts followed large changes of a gradient, but not always those of about 10%. In a few test crystals an s electron was worth about −19 mm/s of shift, and a p electron +1."]}, "run_times": {"this_property": ["r²SCAN single point with electric field gradients (6 atoms, 2,970 k-points): 34 s on 16 vCPUs (AMD EPYC).", "r²SCAN single point with electric field gradients (6 atoms, 1,320 k-points): 61 s on 4 vCPUs (AMD EPYC).", "r²SCAN single point (6 atoms, 672 k-points): 48 s on 4 vCPUs (AMD EPYC).", "Together these used 16 vCPU-minutes."]}}